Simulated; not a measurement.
{"formula": "Na2CeYTe4", "space_group": "P2/m", "property": "altermagnetism and spin splitting", "method": {"name": "r²SCAN+rVV10", "program": "dft", "known_error": "Its classing of a given order agreed with a second analysis for all 137 antiferromagnets in our tests, so it is as sure as the calculated order and structure."}, "notes": ["These values belong to the calculated collinear order, which may well not be the real one, and another order would have others.", "The values leave out spin–orbit coupling.", "The remaining notes are on the crystal's structure and ground state.", "r²SCAN leaves the 4f electron of trivalent Ce at the Fermi level, which can make an insulator a metal. A partly filled 4f shell has several states in r²SCAN, and a calculation can end in one that is up to 0.1 eV per atom above the lowest.", "r²SCAN+rVV10 can choose the wrong magnetic order, or give one to a crystal that really has none."], "caution": "The crystal's structure or ground state is in some doubt; see the notes after the results.", "values": {"is_altermagnet": false, "largest_spin_moment_within_a_sphere_μB": 1.04}, "structure": {"cell": {"a": 7.775, "b": 4.485, "c": 7.853, "beta": 109.22}, "sites": [["Na", "1a", 0, 0, 0], ["Na", "1e", 0.5, 0.5, 0], ["Ce", "1f", 0, 0.5, 0.5], ["Y", "1g", 0.5, 0, 0.5], ["Te", "2m", 0.2554, 0, 0.7417], ["Te", "2n", 0.2619, 0.5, 0.2626]], "relaxed_in": "r²SCAN+rVV10", "starting_structure": "a calculated one from the Alexandria database"}, "ground_state": {"method": "r²SCAN+rVV10", "program": "dft", "energy_above_hull_meV_per_atom": 4, "magnetic_order": "antiferromagnetic", "kind_of_order_is_decided_in_this_method": false}, "notes_on_the_results": {"notes": ["In the calculated order, spins are opposed in all of the Ce–Ce pairs at 4.48 Å. The real crystal's pattern can be another.", "It isn't an altermagnet, since a translation takes one spin's atoms to the other's, which makes the two spins' bands the same at every k-point. None of the orders that were searched is one.", "The remaining notes are on the crystal's structure and ground state.", "The magnetic order is undecided, since the lowest states are too close to rank with confidence.", "The gap depends on the order: in r²SCAN+rVV10 and on the same k-points, another state, with a net moment of 1.0 μB per formula unit, has a gap that is 0.06 eV narrower.", "Beside the open 4f shell of trivalent Ce, the gap in r²SCAN+rVV10 usually opens at the 4f levels, and one of this size was typically a third of HSE06's in our tests."]}}